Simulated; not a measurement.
{"formula": "Ba2NdSbO6", "space_group": "R-3", "property": "point defect", "of": {"defect": "Nd on Ba's site"}, "method": {"name": "r²SCAN supercell at one k-point, searched from several starting structures in PBEsol, relaxed in VASP, given its energies by single points in our DFT code, corrected for its size, and set against HSE06's band edges, with the 4f electrons of Nd held in the core, as many as Nd³⁺ has", "program": "VASP 6.6.1 for the supercells' structures, with our DFT code for their energies, our DFT code for the band edges and the permittivity, and pydefect 0.10.1 for the correction", "known_error": "This sort of defect wasn't checked systematically, but donors' levels deeper than 0.1 eV were 0.4 eV from measured ones on average, and anion vacancies' 0.6 eV; any level at which the 4f shell of Nd gains or loses an electron is missing, and so is any charge that needs one; formation energies were 0.5 eV off for Schottky and Frenkel pairs, nearly all in halides, and a like calculation of neutral oxygen vacancies was 0.8 eV off. All those tests but the oxygen vacancies' had VASP's energies for the supercells, and not our DFT code's. The cells weren't relaxed again in our DFT code, which would usually change the energies only slightly."}, "notes": ["Charges from +1 to −1 were calculated, in a supercell of 60 atoms whose images lie 10.5 Å apart. There, at one mean-value k-point, away from Γ, VASP relaxed twelve defect structures with PBEsol, and then, with r²SCAN, the best at each charge that the defect held. A relaxation stops, often at its first step in the second functional, once it is predicted to gain under 4 meV more in the first or 8 meV in the second, and that gain is counted. One that runs out of steps may have up to 50 meV left. The size correction (after Kumagai and Oba) uses a static permittivity of 21 to 26 by axis.", "The remaining notes are on the crystal's structure and ground state.", "Nd is calculated as trivalent, with its 4f electrons held in the core, so their moment and levels are left out. Its PAW file is pslibrary's, regenerated with an added f projector that was set by agreement with VASP.", "The gap in r²SCAN is usually too narrow, but the 4f levels that are left out, above all Pr's and Tb's, can really lie inside a wide gap, and make the real one narrower still.", "The ground state's values with spin–orbit coupling are our DFT code's without it, plus the changes that VASP finds in r²SCAN, since our DFT code can't add it with our PAW files that hold 4f electrons in the core."], "caution": "Some of these results are doubtful; see the notes after them.", "values": {"host_band_gap_eV": 5.73, "stable_charges": null, "transition_levels": [{"charges": "+1/0", "above_valence_band_eV": null, "below_conduction_band_eV": null}, {"charges": "0/-1", "above_valence_band_eV": null, "below_conduction_band_eV": null}], "formation_energy_with_fermi_level_at_valence_band_top_eV": {"+1": -1.96, "0": null, "-1": 6.9}, "formation_energy_with_fermi_level_in_mid_gap_eV": 0.9, "growth_for_these_energies": {"favours_the_defect": "most", "chemical_potentials_from_elements_at_0_K_eV": {"Nd": -4.82, "Ba": -3.43}, "in_equilibrium_with": ["elemental Sb", "solid Nd₂O₃ from the Materials Project", "solid Nd₃SbO₇ from the Materials Project"]}, "opposite_growth": {"chemical_potentials_from_elements_at_0_K_eV": {"Nd": -8.14, "Ba": -4.42}, "in_equilibrium_with": ["O₂ gas at 1000 K and 1 bar", "solid BaO from the Materials Project", "solid Ba₅Sb₂O₁₀ (structure by analogy)"], "adds_to_formation_energy_eV": 2.33}, "unpaired_electrons_outside_4f_shells": {"+1": 0, "0": 1, "-1": 0}}, "structure": {"cell": {"a": 6.087, "c": 14.798}, "sites": [["Ba", "6c", 0, 0, 0.251], ["Nd", "3a", 0, 0, 0], ["Sb", "3b", 0, 0, 0.5], ["O", "18f", 0.0273, 0.4727, 0.2443]], "relaxed_in": "r²SCAN", "starting_structure": "a calculated one from the Materials Project"}, "ground_state": {"method": "r²SCAN", "program": "our DFT code", "energy_above_hull_meV_per_atom": 0, "magnetic_order_without_4f_moments": "none"}, "notes_on_the_results": {"notes": ["Aligned by the mean electrostatic potential, HSE06's valence-band top lies 0.78 eV below r²SCAN's, and its conduction-band bottom 0.20 eV above r²SCAN's, whose gap is 4.75 eV with the supercell's settings. These values leave out spin–orbit coupling, which hardly changes the ground state's gap. The 4f electrons of Nd are held in the core, so any band edge, level or trapping that they would bring is left out. Unless it is said below, a deep level stays put while those edges move, so its depth changes by that edge's shift.", "The formation energies and levels are from single points in our DFT code with r²SCAN, at the same k-point, on the structures that VASP relaxed: the perfect cell's and the defect's at charges of +1, 0 and −1, and also as the trapped electron distorts it. The elements' energies are our DFT code's too, as the chemical potentials are. The structures, the spins, the orbitals that decide which states count and the relaxation that follows a capture are VASP's. So are r²SCAN's own gap and band edges above. Our DFT code holds the 4f electrons of Nd in the core too, with an f projector that was set by agreement with VASP.", "At a charge of +1, it has 9 O at 2.51 to 3.37 Å, where Ba had 12 O at 2.80 to 3.30 Å (of which 3 O are now 3.38 to 3.45 Å away), and lies 0.3 Å off the site. At a charge of −1, it has 7 O at 2.16 to 2.96 Å, where Ba had 12 O at 2.80 to 3.30 Å (of which 5 O are now 3.37 to 3.79 Å away), and lies 0.3 Å off the site, and one O atom has moved 1.1 Å towards the defect's site. At a charge of 0 the defect has the localised electron. 31% of its orbital is on one Sb, with 54% in all on six O nearby. The Sb's 6 bonds to O, of 1.98 to 2.02 Å, lengthen by between 0.10 and 0.14 Å.", "The following capture's numbers are only for information, and aren't settled, since the energy of one of its two charges isn't. At a charge of 0 the defect can capture a hole from the valence-band top, which frees 4.36 eV. The atoms then move, by 2.1 amu^½ Å in mass-weighted distance, and give 1.45 eV to phonons, so the emission peaks at 2.91 eV. Of that relaxation, 0.34 eV is the correction for the cell's size, mostly for the ions' polarisation beyond it. The motion and its forces are only those within the cell. By the forces that set off that motion, the phonons' mean energy is 71 meV, and so the Huang–Rhys factor is 20. That makes the band 0.75 eV wide at half its height in the cold, and 0.80 eV at 300 K. The two states' parabolas cross 1.5 eV up, which is the classical barrier to capture without light. Any error in HSE06's gap passes into these energies.", "At a charge of 0 the electron is loosely trapped. In our tests such ones came out up to 1.1 eV deeper than in HSE06, so that charge's energy and levels aren't settled.", "These numbers aren't settled, and are only for information. The charges that came out stable are +1, 0 and −1. With the Fermi level at the valence-band top, the formation energy came out at 2.40 eV at a charge of 0. A localised carrier's energy is from an orbital of the distorted cell without it, and moves with its band edge from r²SCAN to HSE06. Counted from the valence-band top, the runs put the level (+1/0) at 4.36 eV and the level (0/−1) at 4.50 eV.", "O₂ is taken as no richer than at 1000 K and 1 bar, and all else is at 0 K. With the Fermi level less than 1.96 eV above the valence-band top its energy is below zero, so it would form until it had pushed the Fermi level back.", "Only the nearest neighbours are listed, so longer bonds may be left out. HSE06 often makes so wide a gap too narrow, by a few tenths of an eV or, in the widest, by over 2 eV, so levels may lie further from one edge or both than is given, and one just inside the true gap may be missed. The edges' error also passes into the formation energies of charged states, and of those with a shallow or localised carrier."]}, "run_times": {"this_property": ["Our DFT code, r²SCAN single point (10 atoms, 4×4×4 k-mesh): 4 s on 4 vCPUs (AMD EPYC).", "Our DFT code, HSE06 single point with band energies (10 atoms, 3×3×3 k-mesh, bands at 1 k-point): 17 s on 16 vCPUs (Intel Xeon).", "Our DFT code, r²SCAN single point with band energies (10 atoms, 5×5×5 k-mesh, bands at 4 k-points): 8 s on 4 vCPUs (Intel Xeon).", "Our DFT code, r²SCAN DFPT Γ-point phonons, permittivity and Born charges with their ground state (10 atoms, 4×4×4 k-mesh, 4×4×4 k-mesh for the field's response in a reduced basis, 8×8×8 k-mesh for the sum of the electric susceptibility): 2.8 min on 16 vCPUs (AMD EPYC).", "pydefect, finite-size charge corrections, 20 runs: 2 to 4 s each on 4 vCPUs (AMD EPYC), summing to 45 s.", "Our DFT code, r²SCAN single point, 5 runs (60 atoms, 1 k-point): from 12 s to 78 s (spin-polarised) on 16 vCPUs (Intel Xeon), summing to 3.1 min.", "Our DFT code, r²SCAN single point with band energies (10 atoms, 5×5×5 k-mesh, bands at 16 k-points): 13 s on 16 vCPUs (Intel Xeon).", "Its runs, timed or not, include those on the perfect crystal, and any on an element, but not those behind its hull of competing phases."]}}